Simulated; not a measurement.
{"formula": "Ge", "space_group": "Fd-3m", "property": "point defect", "of": {"defect": "Si on Ge's site", "site": ["Ge", "8a", 0.125, 0.125, 0.125]}, "method": {"name": "HSE06 supercell at one k-point, with the atoms held where r²SCAN left them after a search in PBEsol, and corrected for its size", "program": "VASP 6.6.1, with our DFT code for the band gap and the permittivities, and pydefect 0.10.1 for the correction", "known_error": "This sort of defect wasn't checked systematically, but donors' levels deeper than 0.1 eV were 0.3 eV from measured ones on average, and anion vacancies' 0.5 eV."}, "notes": ["Charges from +2 to −2 were calculated, in a supercell of 68 atoms whose images lie 10.8 Å apart. There, at one mean-value k-point, away from Γ, VASP relaxed 14 defect structures with PBEsol, and then, with r²SCAN, the best at each charge that the defect held. A relaxation stops, often at its first step in the second functional, once it is predicted to gain under 4 meV more in the first or 8 meV in the second, and that gain is counted. One that runs out of steps may have up to 50 meV left. The size correction (after Kumagai and Oba) uses a static permittivity of 11.6. Of three sites it is on the one that is lowest at a charge of 0, by 0.03 and 0.05 eV in PBEsol. Its other charges were started only there, and on another site its levels may differ.", "VASP then ran HSE06 on one of the defect's structures and on the perfect cell, with the atoms held. Those are the states that were stable in r²SCAN or might become so, and the hybrid hasn't tested any other charge. The valence-band top is the perfect cell's highest level, moved by r²SCAN's step from its k-point to the true top, and the gap of 1.4 eV is HSE06's by our DFT code.", "Only the nearest neighbours are listed, so longer bonds may be left out."], "structure": {"origin_choice": 2, "cell": {"a": 15.249}, "sites": [["Ge", "8a", 0.125, 0.125, 0.125], ["Ge", "32e", 0.2169, 0.2169, 0.2169], ["Ge", "96g", 0.0674, 0.0674, 0.3704]], "relaxed_in": "r²SCAN", "starting_structure": "a calculated one from the Materials Project"}, "values": {"host_band_gap_eV": 1.42, "stable_charges": [0], "transition_levels": []}, "ground_state": {"method": "r²SCAN", "program": "our DFT code", "energy_above_hull_meV_per_atom": 45, "magnetic_order": "none"}, "notes_on_the_results": {"notes": ["The defect is neutral at every Fermi level, with no level found in the gap. No positive state was found to be stable in the gap. No negative state was found to be stable in the gap.", "Counting from the valence-band top, the study from r²SCAN's energies, in the same gap, has no level in the gap.", "At a charge of 0, it has 4 Ge at 2.39 Å, where Ge had 4 Ge at 2.43 Å.", "The remaining notes are on the crystal's structure and ground state.", "Another structure of this formula, a measured one (COD 9011999) in space group Fd-3m too but with its atoms arranged differently, lies 44 meV per atom below the crystal.", "At its size, the gap in r²SCAN is typically 20 to 40% too narrow, by our tests, and can be under half the real one."]}, "run_times": {"this_property": ["Our DFT code, r²SCAN single point (34 atoms, 16 k-points): 17 s on 4 vCPUs (AMD EPYC).", "Our DFT code, HSE06 single point with band energies (34 atoms, 16 k-points, bands at 1 k-point): 1.9 min on 32 vCPUs (AMD EPYC).", "Our DFT code, r²SCAN single point with band energies (34 atoms, 3×3×3 k-mesh, bands at 4 k-points): 10 s on 16 vCPUs (AMD EPYC).", "Our DFT code, r²SCAN DFPT Γ-point phonons, permittivity and Born charges with their ground state (34 atoms, 3×3×3 k-mesh, 4×4×4 k-mesh for the density and further k-points of its own for the field's response): 4.8 min on 16 vCPUs (AMD EPYC).", "pydefect, finite-size charge corrections, 11 runs: 3 to 4 s each on 4 vCPUs (AMD EPYC), summing to 36 s.", "Its runs, timed or not, include those on the perfect crystal, and the semilocal search for the defect's structures."]}}